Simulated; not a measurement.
{"formula": "La2MnPt4Ga3", "space_group": "P-4m2", "property": "magnetic moments under pressure", "method": {"name": "r²SCAN, from cells of slightly less and more volume with the shape and atoms relaxed, at 0 K", "program": "dft", "known_error": "In our tests of r²SCAN on three strongly magnetic metals, the net moment's fall with pressure was within 12% of the measured one in two of them, but three times too small in YFe₂, and in 29 crystals whose d ln m/d ln V was 1 or more, another meta-GGA found no magnetic order in half, and typically differed by a factor of two in the rest."}, "notes": ["The values leave out spin–orbit coupling.", "The remaining notes are on the crystal's structure and ground state.", "r²SCAN can give a metal moments that are too large, or that the real one lacks, and can choose the wrong order."], "caution": "Some of these results are doubtful; see the notes after them.", "structure": {"cell": {"a": 4.227, "c": 10.912}, "sites": [["La", "2g", 0, 0.5, 0.2503], ["Mn", "1a", 0, 0, 0], ["Pt", "1c", 0.5, 0.5, 0.5], ["Pt", "1d", 0, 0, 0.5], ["Pt", "2g", 0, 0.5, 0.8607], ["Ga", "1b", 0.5, 0.5, 0], ["Ga", "2g", 0, 0.5, 0.6289]], "relaxed_in": "r²SCAN", "starting_structure": "a calculated one from the Alexandria database"}, "values": {"log_moment_slope_with_log_volume": null, "hydrostatic_bulk_modulus_GPa": null}, "ground_state": {"method": "r²SCAN", "program": "dft", "energy_above_hull_meV_per_atom": 25, "magnetic_order": "antiferromagnetic"}, "notes_on_the_results": {"notes": ["Under pressure the cell's shape doesn't follow smoothly, so the numbers that follow may be far off, and don't count as results. With 2% less and more volume (steps of 0.02 in ln V), and the shape and atoms relaxed, in the same magnetic order, the pressure changes by +2.46 and −2.13 GPa, which is a bulk modulus of 115 GPa. Each 1% of volume changes a by 0.50% and c by 0.00%. The integral of the spin density's size, which is 0.49 μB per atom, changes by −0.96% when squeezed and by +0.98% when stretched, so d ln m/d ln V is 0.48."]}, "run_times": {"this_property": ["r²SCAN relaxation in a fixed cell, 7 runs (20 atoms, 243 k-points, spin-polarised): from 65 s to 2.0 min (both of those: 2 steps) on 16 vCPUs (AMD EPYC), summing to 11 min."]}}